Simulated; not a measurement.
{"formula": "K2Pd3Se4", "space_group": "Fddd", "property": "lattice thermal conductivity", "of": {"temperature_K": 300}, "method": {"name": "the phonons' Boltzmann equation with three-phonon, four-phonon and isotope scattering, and wave-like tunnelling between branches, on forces from r²SCAN+rVV10", "program": "The DFT code, phono3py 4.13 and FourPhonon 1.3, with our own scripts for the force constants", "known_error": "In our test of r²SCAN near 300 K on 44 crystals that are bonded in three dimensions, it lay typically 13% above single crystals' measured values and 50% above polycrystals', and one in ten was off by a factor of 2."}, "notes": ["The crystal is taken as perfectly ordered, and any mixing of its elements on one kind of site, as in a solid solution, would usually lower the conductivity, and greatly if their masses differ widely.", "The conductivity is a mean over directions, for the perfect lattice as it is at 0 K, whether or not that survives to this temperature.", "The force constants were fitted to the forces in 78 randomly displaced supercells, with Born charges found by perturbation theory with r²SCAN.", "The strongest bonds set the cubic forces' share, which says little of a loosely held atom.", "The carriers' medians are weighted by the heat that each mode carries, and that of the free path needn't be the product of the other two. These medians follow whichever modes still carry the heat, so more scattering can raise them.", "The carriers' speed along a direction is only its part that way, and the figures that name no direction are of the mean.", "Branches are counted from the lowest at each wavevector.", "The phonons' mesh has 420 wavevectors, and a listed mode's share of the heat is that of all its equivalent wavevectors together. The modes nearest Γ also stand for the longer waves that the mesh misses, so their shares, and those of the lowest frequencies, depend on the mesh. The four-phonon rates are sampled at random, so the lifetime and share of a mode that is scattered mostly that way can be far off.", "Tunnelling between branches is in the conductivity, and is left out of the shares of the heat and of the medians.", "An element's sites are numbered in the order in which the structure lists them.", "Wavevectors q are in the reciprocal axes of the conventional cell."], "caution": "The crystal's structure or ground state is in some doubt; see the notes after the results.", "structure": {"origin_choice": 2, "cell": {"a": 6.32, "b": 10.888, "c": 25.973}, "sites": [["K", "16g", 0.125, 0.125, 0.5513], ["Pd", "8a", 0.125, 0.125, 0.125], ["Pd", "16g", 0.125, 0.125, 0.3741], ["Se", "32h", 0.1189, 0.2922, 0.0609]], "relaxed_in": "r²SCAN+rVV10", "starting_structure": "a calculated one from the Materials Project"}, "values": {"conductivity_W_per_m_K": 1.1, "conductivity_by_axis_W_per_m_K": {"a": 1.5, "b": 1.5, "c": 0.44}, "isotopically_pure_conductivity_W_per_m_K": 1.2, "conductivity_in_100_nm_grains_W_per_m_K": 0.98, "conductivity_by_axis_within_one_100_nm_grain_W_per_m_K": {"a": 1.3, "b": 1.3, "c": 0.33}, "frequency_below_which_heat_is_carried_in_100_nm_grains_cm-1": {"50%": 44, "90%": 104}, "percent_of_heat_by_the_lowest_three_branches_in_100_nm_grains": 32, "lattice_thermal_diffusivity_mm2_per_s": 0.71, "isochoric_heat_capacity_MJ_per_m3_K": 1.6, "heat_carriers": {"median_free_path_nm": 11, "median_speed_km_per_s": 1.4, "median_lifetime_ps": 7.5, "percent_of_heat_capacity_that_carries_half_the_heat": 2.1}, "heat_carriers_along_the_best_direction": {"median_speed_km_per_s": 1.2, "median_lifetime_ps": 6.6, "percent_of_heat_capacity_that_carries_half_the_heat": 1.7}, "heat_carriers_along_the_worst_direction": {"median_speed_km_per_s": 1.1, "median_lifetime_ps": 17, "percent_of_heat_capacity_that_carries_half_the_heat": 0.16}, "frequency_below_which_heat_is_carried_cm-1": {"50%": 39, "90%": 97}, "percent_of_heat_by_frequency_cm-1": {"0 to 20": 19, "20 to 40": 32, "40 to 60": 24, "60 to 80": 11, "80 to 100": 4, "100 to 120": 4, "120 to 140": 0, "140 to 160": 1, "over 160": 5}, "percent_of_heat_by_branch": {"1": 11, "2": 14, "3": 12, "4": 12, "5": 19, "6": 11, "7 to 54": 21}, "modes_that_carry_the_most_heat": [{"branch": 4, "at": "q = (1/7, 1/5, 0)", "equivalent_wavevectors": 4, "frequency_cm-1": 29, "speed_km_per_s": 2.8, "lifetime_ps": 18, "percent_of_heat": 2.0}, {"branch": 4, "at": "q = (1/7, 1/5, 1/3)", "equivalent_wavevectors": 8, "frequency_cm-1": 30, "speed_km_per_s": 2.2, "lifetime_ps": 15, "percent_of_heat": 2.0}, {"branch": 3, "at": "q = (0, 1/5, 1/3)", "equivalent_wavevectors": 4, "frequency_cm-1": 20, "speed_km_per_s": 2.6, "lifetime_ps": 18, "percent_of_heat": 1.6}, {"branch": 3, "at": "q = (1/7, 0, 0)", "equivalent_wavevectors": 2, "frequency_cm-1": 23, "speed_km_per_s": 3.0, "lifetime_ps": 17, "percent_of_heat": 1.6}, {"branch": 3, "at": "q = (0, 1/5, 0)", "equivalent_wavevectors": 2, "frequency_cm-1": 18, "speed_km_per_s": 3.0, "lifetime_ps": 21, "percent_of_heat": 1.5}, {"branch": 1, "at": "q = (0, 0, 1/3)", "equivalent_wavevectors": 2, "frequency_cm-1": 5, "speed_km_per_s": 1.2, "lifetime_ps": 210, "percent_of_heat": 1.4}, {"branch": 2, "at": "q = (0, 1/5, 1/3)", "equivalent_wavevectors": 4, "frequency_cm-1": 11, "speed_km_per_s": 1.6, "lifetime_ps": 37, "percent_of_heat": 1.3}, {"branch": 5, "at": "q = (1/7, 2/5, 1/3)", "equivalent_wavevectors": 8, "frequency_cm-1": 43, "speed_km_per_s": 2.5, "lifetime_ps": 9.3, "percent_of_heat": 1.2}], "heat_capacity_weighted_anharmonic_linewidth_percent_of_frequency": 2.5, "cubic_forces_at_classical_thermal_displacements_percent_of_harmonic": 23, "four_phonon_percent_of_heat_carrying_phonons_scattering": 15, "tunnelling_percent_of_conductivity": 11}, "ground_state": {"method": "r²SCAN+rVV10", "program": "dft", "energy_above_hull_meV_per_atom": 0, "magnetic_order": "none"}, "notes_on_the_results": {"notes": ["The conductivity would be 19% higher without four-phonon scattering, and unchanged in the relaxation-time approximation.", "Our own correction for the longest sound waves, which phono3py's mesh samples poorly, gives 7% of the conductivity.", "The grains' walls are taken to scatter every phonon. The conductivity in grains includes 0.13 W/(m K) of tunnelling, which was calculated again with the walls' scattering added to the modes' widths. The values by axis within one grain include tunnelling.", "Tunnelling isn't calculated again for the mean values without four-phonon scattering and with one isotope of each element, but is held at 0.13 W/(m K).", "By the fitted force constants, the lowest optical mode at Γ is 22 cm⁻¹, moving the atoms mostly along b, with 49% of its kinetic energy on Pd (32% on Pd2 and 16% on Pd1) and 46% on Se; and the lowest mode of the waves that double the cell, at the zone-boundary point q = (0, 0, 1), is 14 cm⁻¹, with 46% of its kinetic energy on Pd (31% on Pd2 and 15% on Pd1) and 45% on Se. Under 40 cm⁻¹ the fit can be off by tens of cm⁻¹, and can hide a weak instability. A mode can be low because its atoms are heavy, so these shares needn't show which atom is held most loosely.", "A separate calculation of its harmonic spectrum, by frozen waves, found no imaginary mode at its own wavevectors.", "The remaining notes are on the crystal's structure and ground state.", "An estimate puts this formula's other structure higher. It rests on a stored DFT result in the DFT code's r²SCAN, shifted by a fit to the scale of the DFT code's r²SCAN+rVV10. Only the shift depends on a structure that a learned potential relaxed.", "At its size, the gap in r²SCAN+rVV10 is typically 20 to 40% too narrow, by our tests, and can be under half the real one."]}, "run_times": {"this_property": ["Drawing of randomly displaced supercells: 1 s on 4 vCPUs (AMD EPYC).", "r²SCAN+rVV10 single point, 49 runs: from 30 s (54 atoms, 6 k-points) to 7.8 min (72 atoms, 6 k-points) on 4 vCPUs, summing to 1.8 h.", "r²SCAN+rVV10 single point, 11 runs: from 4 s (72 atoms, 6 k-points) to 5 s (90 atoms, 12 k-points) on one H100 GPU, summing to 44 s.", "r²SCAN+rVV10 single point, 22 runs: from 13 s (54 atoms, 2×2×2 k-mesh) to 66 s (72 atoms, 2×2×2 k-mesh) on 16 vCPUs, summing to 13 min.", "r²SCAN DFPT permittivity and Born charges with their ground state (18 atoms, 75 k-points, further k-points of its own for the field's response): 55 s on 16 vCPUs (Intel Xeon).", "phono3py and FourPhonon, phonon Boltzmann transport with three-phonon scattering and randomly sampled four-phonon processes, after a fit of force constants to given forces (18 atoms, 420 three-phonon q-points): 4.5 min on 16 vCPUs (AMD EPYC).", "Together these used 12 vCPU-hours and 44 s of an H100."]}}